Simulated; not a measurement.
{"molecule": "GaH3(OMe2)", "what": "The cross section and rate for the ionisation of (dimethyl ether)trihydridogallium by electrons, with its polarisability, in the gas", "formula": "C2H9GaO", "ligands": {"OMe2": "dimethyl ether"}, "about": "Each species is calculated as one molecule in vacuum, in its lowest form found. Molecules are chosen to fill series, and some have never been made.", "series": ["The ions of MH3(OMe2), in the gas", "The ions of Ga(OMe2)X3, in the gas", "The ions of GaH3L (L neutral), in the gas"], "method": {"structure": "The lowest form found of the neutral, a singlet, from starts that the learned potential OrbMol-v2 proposed. It was relaxed in ωB97X-D3(BJ), in PySCF.", "cross_section": "The binary-encounter-Bethe (BEB) model of Kim and Rudd (Phys. Rev. A 50, 3954), a formula with no fitted constant, on the binding and kinetic energies of Hartree–Fock orbitals from PySCF 2.15.1. Those are in def2-TZVP. The level with the largest share (98%) of the orbital that ωB97X-D3(BJ)'s ion lacks is moved to ωB97M-V's vertical ionisation energy, as is any that lies above that, and the others keep Hartree–Fock's energies, which are often too deep. The rates depend strongly on those levels, so they're rougher than the peak. It's the total over all the ions that a collision gives, but leaves out excitation followed by autoionisation. Orbitals of like energies are listed together. Atoms beyond Ne have that basis uncontracted, and SBKJC core potentials, after Huo and Kim (Chem. Phys. Lett. 319, 576). Ionisation from those cores is left out.", "on_G₀W₀'s_levels": "The same sum, on ωB97X-D3(BJ)'s orbitals in that basis, with their binding energies from PySCF's G₀W₀ (density-fitted, by analytic continuation), and with no level moved. Each estimates a band of the photoelectron spectrum, without spin–orbit coupling, though beyond about 20 eV a real band often breaks up into satellites. Levels that DFT puts deeper than 40 eV only keep DFT's energies, and are marked so. A level's make-up is Löwdin's, in the free atoms' orbitals.", "dipole_and_polarisability": "ωB97M-V without its VV10 term, in PySCF, with all electrons in x2c-TZVPPall and diffuse functions. The polarisability is the electronic part alone, from the dipole in small static fields."}, "checks_against_measurements": ["On 13 measured peak cross sections of main-group molecules (etchants, CO2 and halides of Si, Ga, Ge and Sn), BEB on Hartree–Fock's levels is off by a mean of 1.54 Å² (20.6%), and it misses the limits that were set beforehand (20% in values, 50% in their differences, and 85% of those with the right sign). Its mean signed error is -9.8%, and its largest is 3.71 Å². Its differences between related molecules are 38% off, and 10 of the 11 that are clearly not zero have the right sign. On those 13, BEB on G₀W₀'s levels is off by 22.7%, and misses the limits too. On 7 more (alcohols, oxides of nitrogen and C2H2), which are too few to judge, the two are off by 12.5% and 20.6%, or 16.1% and 19.5% with a rough value for SiMe4.", "The rates, and the cross sections away from the peak, aren't checked.", "On 240 measured photoelectron bands up to 20 eV, of 50 small closed-shell molecules with no metal (matched in order), G₀W₀ is off by a mean of 0.24 eV (1.6%) and at most 1.0 eV, which passes the limit of 3% that was set beforehand. On 58 measured first bands of closed shells, many with heavy atoms, G₀W₀ is off by a mean of 0.15 eV (1.3%) and at most 0.5 eV, which passes the limit of 3% that was set beforehand. Radicals' aren't checked.", "On 16 measured polarisabilities (of hydrides, halides, three metallocenes and OsO4), ωB97M-V is off by a mean of 0.31 Å³ (3.6%), which passes the limit of 6% that was set beforehand, as do its trends. It had no case like this one, so this counts as unchecked."], "vertical_ionisation_energy_eV": {"ωB97M-V": 10.07, "PBE0-D3(BJ)": 9.81, "r²SCAN-D4": 9.65, "B2GP-PLYP-D3(BJ)": 9.98, "CCSD(T)": 10.11}, "Hartree–Fock_orbitals_[binding_eV,kinetic_eV,electrons]": [[10.7, 21.1, 4, "moved to the ionisation energy"], [13.1, 50.3, 2], [14.2, 42.0, 2], [15.3, 33.1, 2], [15.5, 24.7, 2], [16.0, 28.2, 2], [18.5, 43.8, 2], [19.0, 37.6, 2], [19.6, 36.9, 2], [24.8, 43.1, 2], [27.4, 41.4, 2], [30.8, 350.2, 10], [38.9, 68.7, 2], [122.0, 166.8, 6], [177.9, 88.6, 2], [307.7, 436.0, 4], [561.2, 794.4, 2]], "BEB_cross_section_Å²": {"12 eV": 0.641, "15 eV": 1.7, "20 eV": 3.98, "30 eV": 7.52, "50 eV": 10.5, "70 eV": 11.3, "100 eV": 11.1, "200 eV": 8.99, "500 eV": 5.5, "1000 eV": 3.43}, "its_peak": {"eV": 77, "Å²": 11.3}, "BEB_rate_coefficient_for_Maxwellian_electrons_m³_per_s": {"kT = 2 eV": {"value": 3e-16, "with_the_methods'_highest_and_lowest_ionisation_energies": [2.9e-16, 3.9e-16]}, "kT = 3 eV": {"value": 2.4e-15, "with_the_methods'_highest_and_lowest_ionisation_energies": [2.3e-15, 2.8e-15]}, "kT = 5 eV": {"value": 1.5e-14, "with_the_methods'_highest_and_lowest_ionisation_energies": [1.5e-14, 1.7e-14]}, "kT = 10 eV": {"value": 7.7e-14, "with_the_methods'_highest_and_lowest_ionisation_energies": [7.6e-14, 8.1e-14]}}, "on_G₀W₀'s_levels": {"G₀W₀_levels_[binding_eV,kinetic_eV,electrons,make-up]": [[10.3, 23.7, 4, "62% H 1s, 33% Ga 4p"], [11.8, 54.6, 2, "60% O 2p, 25% H 1s"], [13.2, 49.2, 2, "38% O 2p, 27% H 1s"], [14.6, 33.3, 2, "55% C 2p, 36% H 1s"], [14.7, 23.6, 2, "42% H 1s, 34% Ga 4s"], [15.2, 28.8, 2, "60% C 2p, 37% H 1s"], [17.4, 35.4, 2, "45% C 2p, 30% O 2p"], [17.4, 45.1, 2, "40% C 2p, 36% O 2p"], [17.9, 35.0, 2, "34% O 2p, 33% C 2p"], [22.4, 47.6, 2, "35% H 1s, 34% C 2s"], [24.7, 196.4, 2, "49% Ga 3d, 24% C 2s"], [25.1, 217.1, 2, "56% Ga 3d, 20% C 2s"], [25.1, 345.5, 8, "97% Ga 3d"], [33.3, 68.7, 2, "61% O 2s"], [104.2, 165.7, 6, "100% Ga 3p", "DFT's"], [155.0, 87.9, 2, "99% Ga 3s", "DFT's"], [281.6, 435.6, 4, "99% C 1s", "DFT's"], [524.8, 793.8, 2, "100% O 1s", "DFT's"]], "BEB_cross_section_Å²": {"12 eV": 0.519, "15 eV": 1.69, "20 eV": 4.25, "30 eV": 8.08, "50 eV": 11.3, "70 eV": 12.0, "100 eV": 11.8, "200 eV": 9.67, "500 eV": 5.97, "1000 eV": 3.74}, "its_peak": {"eV": 77, "Å²": 12.0}, "BEB_rate_coefficient_for_Maxwellian_electrons_m³_per_s": {"kT = 2 eV": 2.8e-16, "kT = 3 eV": 2.3e-15, "kT = 5 eV": 1.5e-14, "kT = 10 eV": 8.1e-14}, "agreement": "Its first level, at 10.24 eV, is 1% above ωB97M-V's vertical ionisation energy without its spin–orbit shift. Its peak is 7% above that on Hartree–Fock's levels, and its rate at kT = 3 eV is 2% below theirs."}, "in_ωB97M-V": {"dipole_moment_D": 4.1, "mean_polarisability_Å³": 9.85}, "atoms_in_ωB97X-D3(BJ)_Å": "Ga 0.000 0.000 0.000; H 1.017 -0.980 0.699; H -0.834 -0.492 -1.243; H 0.241 1.557 0.162; C -2.735 0.588 1.085; O -1.557 -0.132 1.452; C -1.118 0.160 2.779; H -3.555 0.334 1.776; H -2.995 0.282 0.064; H -2.544 1.675 1.109; H -1.912 -0.101 3.498; H -0.227 -0.453 2.966; H -0.861 1.228 2.873", "run_times": ["ωB97X-D3(BJ) relaxations of a neutral species, with its vibrations, and its single points in four functionals and with spin–orbit coupling, and its ions at that structure, its Hartree–Fock orbitals and its dipole in small fields, in PySCF (13 atoms): 436 s on 4 vCPUs (AMD EPYC).", "ωB97X-D3(BJ) single points of a neutral and its cation, with the neutral's Hartree–Fock orbitals and G0W0 levels, in PySCF (13 atoms): 76 s on 4 vCPUs (AMD EPYC)."]}